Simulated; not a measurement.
{"material": "amorphous Ti₀.₆Mg₀.₄O₁.₆ on 4H-SiC", "family": "amorphous insulators on GaN and silicon carbide", "design": {"channel": "4H-SiC", "host": "Ti", "guest": "Mg", "share": 0.4, "nitrogen": 0}, "what": "one cell of amorphous Ti₀.₆Mg₀.₄O₁.₆", "formula": "Mg17Ti26O69", "method": "Quenched from the melt with the learned potential PET-MAD, which also gave the vibrations, and relaxed with its cell in r²SCAN (our DFT code). The gap with vibrations is from one snapshot, so its difference from the gap at rest is noisy. A gap is at Γ. It passes over one filled level for every 20 anions, and up to as many empty ones that are spread over fewer than ten atoms. The optical permittivity is from r²SCAN in VASP.", "check_against_measurements": {"summary": "Barriers for holes were compared with 18 photoemission values from three groups, mostly of simple oxides on GaN. A change of insulator within one group's values was 0.63 eV off, against 1.03 eV for predicting no change, but among the metal oxides alone it was hardly better than predicting no change. Barriers for electrons failed the same check (1.6 eV off, no better than no change), and oxynitrides, the interface's own dipole and the other properties are unchecked.", "properties": {"barrier for holes": {"bar": "missed, with an error in a change of 0.63 eV, where 0.5 was allowed and predicting no change gives 1.03", "least_change_taken_as_resolved": "0.65 eV"}}, "failed": {"barrier for electrons": "an error in a change of 1.63 eV, against a bar of 0.50 and 1.60 for predicting no change"}}, "known_limit": "Against 12 measured cases on GaN and SiC, ten of this method's conduction edges were within about 0.8 eV, as often high as low. MgO's was about 3 eV too low, and that of an oxide of Al and Ti 1.5 eV too high. So a change in the barrier for electrons between insulators was no better than predicting none.", "caveats": ["By our own rule, a cell is partly crystallised if its cations' strongest Bragg peak is over half a perfect crystal's. Glassy ones have 0.15 to 0.4 of it, and some lie between.", "The hybrid's gaps of these glasses can miss those of real films by about 2 eV either way. Silica's is 9.9 eV against a measured 8.9 (Afanas'ev and Stesmans, 2000), and MgO's barriers on GaN are 2.3 eV for holes and 0.1 for electrons, against a measured 1.2 and 2.8 (Supardan and colleagues, 2019)."], "quench_ps": 14.1, "partly_crystallised": false, "density_g_cm3": 3.181, "optical_permittivity_zz": 3.872, "gap_ev": {"r2scan": 3.539, "hse06": 4.753, "dielectric_dependent_pbe0": 5.606, "dielectric_dependent_pbe0_with_vibrations": 5.383}, "cations": {"Mg": {"anions_around": 4.824, "median_bond_angstrom": 2.024}, "Ti": {"anions_around": 5.038, "median_bond_angstrom": 1.899}}, "largest_force_left_ev_angstrom": 0.046, "structure_from_learned_potential": {"lattice_angstrom": [[11.369, 0.0, 0.0], [0.0, 11.369, 0.0], [0.0, 0.0, 11.369]], "sites_fractional": [["O", 0.4226, 0.3854, 0.078], ["O", 0.4092, 0.675, 0.5131], ["Ti", 0.5313, 0.9678, 0.5038], ["Ti", 0.2614, 0.659, 0.0904], ["Mg", 0.6228, 0.1499, 0.2868], ["O", 0.4458, 0.1254, 0.2757], ["O", 0.4338, 0.1219, 0.554], ["Ti", 0.3372, 0.1325, 0.4139], ["Mg", 0.9805, 0.0128, 0.4379], ["O", 0.6707, 0.616, 0.539], ["Mg", 0.6698, 0.4101, 0.7567], ["O", 0.6259, 0.2436, 0.7261], ["Ti", 0.8193, 0.5813, 0.5762], ["Mg", 0.1802, 0.4505, 0.2685], ["Mg", 0.0416, 0.7201, 0.4111], ["Mg", 0.3971, 0.2803, 0.2231], ["Ti", 0.8156, 0.828, 0.928], ["O", 0.9068, 0.553, 0.1247], ["Mg", 0.0172, 0.5684, 0.9945], ["O", 0.4251, 0.9774, 0.0729], ["O", 0.2492, 0.5053, 0.4277], ["O", 0.5986, 0.3527, 0.4909], ["Ti", 0.9398, 0.5232, 0.2921], ["Ti", 0.146, 0.9097, 0.2398], ["O", 0.3519, 0.2917, 0.3906], ["O", 0.2035, 0.7342, 0.4679], ["O", 0.0199, 0.1939, 0.0075], ["Mg", 0.3561, 0.7843, 0.8855], ["O", 0.0436, 0.004, 0.6073], ["O", 0.5341, 0.5242, 0.3595], ["O", 0.634, 0.075, 0.4501], ["O", 0.0096, 0.3804, 0.3119], ["O", 0.3397, 0.668, 0.7532], ["O", 0.6349, 0.9851, 0.2132], ["Ti", 0.2825, 0.3603, 0.0163], ["Ti", 0.7551, 0.6147, 0.1353], ["Ti", 0.9285, 0.2382, 0.3531], ["O", 0.9138, 0.9445, 0.9776], ["O", 0.6814, 0.9084, 0.987], ["O", 0.7437, 0.7427, 0.2298], ["O", 0.7675, 0.5079, 0.2896], ["Mg", 0.5995, 0.3587, 0.0674], ["O", 0.1423, 0.5896, 0.6421], ["O", 0.6182, 0.8303, 0.4418], ["O", 0.4063, 0.6542, 0.03], ["O", 0.3022, 0.4313, 0.8677], ["Ti", 0.6657, 0.1948, 0.8755], ["Ti", 0.3131, 0.6779, 0.357], ["O", 0.1297, 0.7891, 0.7217], ["O", 0.4042, 0.9474, 0.4157], ["Ti", 0.151, 0.9609, 0.7128], ["O", 0.0652, 0.883, 0.3688], ["O", 0.686, 0.3492, 0.9199], ["O", 0.0009, 0.2097, 0.7575], ["O", 0.2362, 0.0402, 0.275], ["Mg", 0.3998, 0.9575, 0.2456], ["Mg", 0.117, 0.1632, 0.1508], ["O", 0.2182, 0.112, 0.699], ["Mg", 0.5931, 0.2016, 0.5668], ["O", 0.0371, 0.8279, 0.1375], ["O", 0.5732, 0.3246, 0.2395], ["Ti", 0.0256, 0.6601, 0.7594], ["O", 0.322, 0.9574, 0.8504], ["O", 0.2969, 0.1981, 0.974], ["O", 0.0948, 0.3504, 0.6022], ["O", 0.2061, 0.7672, 0.9781], ["O", 0.0114, 0.5158, 0.8296], ["O", 0.8182, 0.4476, 0.664], ["O", 0.5269, 0.7846, 0.8635], ["O", 0.5438, 0.5213, 0.8084], ["Ti", 0.5862, 0.0197, 0.0546], ["Ti", 0.3006, 0.0396, 0.9835], ["Ti", 0.5495, 0.6741, 0.44], ["Ti", 0.9674, 0.1165, 0.8885], ["O", 0.2195, 0.3105, 0.1667], ["O", 0.8042, 0.1277, 0.8693], ["Mg", 0.4792, 0.5725, 0.1916], ["Ti", 0.2609, 0.7429, 0.6224], ["O", 0.9793, 0.7347, 0.909], ["Mg", 0.4343, 0.4194, 0.4674], ["O", 0.8378, 0.9354, 0.3779], ["Mg", 0.9692, 0.3766, 0.7306], ["O", 0.1683, 0.9953, 0.069], ["O", 0.2605, 0.7889, 0.2304], ["O", 0.2958, 0.8946, 0.6324], ["Mg", 0.384, 0.0407, 0.7023], ["Ti", 0.6064, 0.9079, 0.813], ["O", 0.0823, 0.9892, 0.8567], ["Ti", 0.3909, 0.5143, 0.7692], ["O", 0.9941, 0.124, 0.2716], ["O", 0.8987, 0.6839, 0.6718], ["O", 0.9186, 0.5972, 0.4469], ["O", 0.5549, 0.0552, 0.8792], ["O", 0.1782, 0.5238, 0.0506], ["O", 0.0739, 0.6052, 0.2817], ["O", 0.9498, 0.1815, 0.4983], ["Ti", 0.6607, 0.3949, 0.3493], ["O", 0.359, 0.4395, 0.6268], ["O", 0.6168, 0.5378, 0.0957], ["O", 0.5379, 0.9453, 0.6682], ["Ti", 0.0955, 0.1757, 0.6042], ["Ti", 0.7161, 0.8801, 0.3142], ["Mg", 0.5768, 0.6349, 0.9429], ["O", 0.7503, 0.6827, 0.9852], ["O", 0.7691, 0.2607, 0.3313], ["O", 0.7583, 0.8547, 0.7842], ["Ti", 0.203, 0.4622, 0.5725], ["O", 0.6206, 0.1739, 0.0574], ["O", 0.4647, 0.7233, 0.3002], ["O", 0.3113, 0.5675, 0.2317], ["O", 0.1851, 0.1525, 0.4747], ["Ti", 0.0657, 0.8684, 0.991]]}, "structure_after_r2scan": {"lattice_angstrom": [[11.663, 0.022, -0.166], [0.022, 10.944, -0.093], [-0.166, -0.093, 11.299]], "sites_fractional": [["O", 0.4239, 0.4051, 0.0825], ["O", 0.4543, 0.6548, 0.4871], ["Ti", 0.529, 0.9537, 0.4938], ["Ti", 0.265, 0.6799, 0.1037], ["Mg", 0.6045, 0.1422, 0.2925], ["O", 0.4263, 0.1342, 0.2929], ["O", 0.4177, 0.1195, 0.5453], ["Ti", 0.3186, 0.1713, 0.422], ["Mg", 0.9629, 0.9632, 0.489], ["O", 0.7054, 0.6058, 0.5032], ["Mg", 0.664, 0.4115, 0.7451], ["O", 0.6136, 0.2404, 0.7215], ["Ti", 0.8405, 0.5598, 0.5628], ["Mg", 0.2123, 0.4537, 0.2801], ["Mg", 0.0816, 0.6571, 0.4041], ["Mg", 0.4031, 0.2912, 0.218], ["Ti", 0.8143, 0.8261, 0.9245], ["O", 0.8956, 0.5265, 0.1106], ["Mg", 0.0223, 0.5645, 0.0108], ["O", 0.4189, 0.9901, 0.0647], ["O", 0.1615, 0.4897, 0.4384], ["O", 0.592, 0.358, 0.4869], ["Ti", 0.9404, 0.4747, 0.2749], ["Ti", 0.111, 0.9387, 0.2712], ["O", 0.343, 0.3408, 0.3713], ["O", 0.237, 0.7158, 0.4711], ["O", 0.9974, 0.2113, 0.0176], ["Mg", 0.3635, 0.7934, 0.899], ["O", 0.0426, 0.9996, 0.6391], ["O", 0.5506, 0.5156, 0.329], ["O", 0.618, 0.0761, 0.4531], ["O", 0.9844, 0.3121, 0.2779], ["O", 0.347, 0.6809, 0.7512], ["O", 0.6359, 0.9891, 0.2036], ["Ti", 0.285, 0.3814, 0.0124], ["Ti", 0.7598, 0.6072, 0.1346], ["Ti", 0.9098, 0.1713, 0.3436], ["O", 0.9198, 0.9505, 0.9641], ["O", 0.689, 0.9122, 0.9793], ["O", 0.7623, 0.7477, 0.2313], ["O", 0.7713, 0.4907, 0.2742], ["Mg", 0.5977, 0.3617, 0.0626], ["O", 0.1466, 0.5841, 0.6555], ["O", 0.6404, 0.8385, 0.4332], ["O", 0.4014, 0.6703, 0.0375], ["O", 0.3083, 0.439, 0.8584], ["Ti", 0.6623, 0.1956, 0.8704], ["Ti", 0.3514, 0.7433, 0.3562], ["O", 0.1279, 0.7906, 0.7477], ["O", 0.409, 0.9016, 0.3997], ["Ti", 0.1653, 0.9651, 0.7372], ["O", 0.0524, 0.8507, 0.3885], ["O", 0.6826, 0.3555, 0.9145], ["O", 0.9965, 0.1993, 0.7676], ["O", 0.2228, 0.0528, 0.3555], ["Mg", 0.3491, 0.9858, 0.2333], ["Mg", 0.0974, 0.1975, 0.1591], ["O", 0.2157, 0.1231, 0.7069], ["Mg", 0.5714, 0.2058, 0.5627], ["O", 0.0464, 0.842, 0.145], ["O", 0.5786, 0.3088, 0.2316], ["Ti", 0.035, 0.6449, 0.7591], ["O", 0.3217, 0.9625, 0.8462], ["O", 0.2956, 0.2135, 0.9627], ["O", 0.0591, 0.357, 0.633], ["O", 0.2157, 0.7977, 0.991], ["O", 0.0094, 0.5092, 0.8445], ["O", 0.8119, 0.4379, 0.6671], ["O", 0.5292, 0.7833, 0.8662], ["O", 0.5421, 0.5241, 0.7947], ["Ti", 0.5733, 0.0169, 0.041], ["Ti", 0.276, 0.054, 0.9818], ["Ti", 0.5814, 0.6684, 0.4065], ["Ti", 0.9592, 0.1143, 0.9034], ["O", 0.222, 0.3237, 0.1564], ["O", 0.8015, 0.1323, 0.864], ["Mg", 0.4762, 0.5752, 0.1766], ["Ti", 0.2429, 0.7346, 0.6364], ["O", 0.9845, 0.7302, 0.9235], ["Mg", 0.4451, 0.4565, 0.4621], ["O", 0.8355, 0.9854, 0.3682], ["Mg", 0.9467, 0.3703, 0.756], ["O", 0.201, 0.0412, 0.1222], ["O", 0.2596, 0.8221, 0.2363], ["O", 0.2765, 0.8981, 0.6327], ["Mg", 0.3842, 0.0377, 0.6993], ["Ti", 0.6087, 0.8987, 0.802], ["O", 0.1144, 0.0095, 0.8999], ["Ti", 0.3912, 0.5174, 0.7553], ["O", 0.0091, 0.0721, 0.2524], ["O", 0.9169, 0.6733, 0.657], ["O", 0.9348, 0.5469, 0.4337], ["O", 0.5544, 0.0476, 0.864], ["O", 0.1921, 0.541, 0.0424], ["O", 0.0668, 0.563, 0.2478], ["O", 0.9727, 0.1535, 0.4879], ["Ti", 0.6638, 0.3863, 0.346], ["O", 0.3545, 0.4473, 0.6107], ["O", 0.6181, 0.5436, 0.0877], ["O", 0.5307, 0.9327, 0.6559], ["Ti", 0.0842, 0.182, 0.6252], ["Ti", 0.724, 0.893, 0.3038], ["Mg", 0.5903, 0.6305, 0.9338], ["O", 0.7569, 0.6792, 0.981], ["O", 0.7642, 0.2387, 0.3419], ["O", 0.7565, 0.8398, 0.7767], ["Ti", 0.1903, 0.4179, 0.5684], ["O", 0.6055, 0.1759, 0.0406], ["O", 0.4996, 0.7317, 0.2759], ["O", 0.3173, 0.5966, 0.2519], ["O", 0.2021, 0.2475, 0.5195], ["Ti", 0.0647, 0.8628, 0.9924]]}, "run_times": ["r²SCAN and HSE06 on the channel's crystal in our DFT code (8 atoms): 8 s on 16 vCPUs (Intel Xeon).", "melt, quench and vibrations of the glass with PET-MAD, 6 runs (112 atoms): 1,407 to 3,600 s each on 4 vCPUs (AMD EPYC, Intel Xeon).", "r²SCAN relaxation of the glass in our DFT code, 6 runs (112 atoms): 219 to 742 s each on 16 vCPUs (AMD EPYC, Intel Xeon).", "levels of the glass in our DFT code, once with HSE06 and twice with dielectric-dependent PBE0, 6 runs (112 atoms): 302 to 437 s each on 16 vCPUs (AMD EPYC).", "melt and quench of the insulator on the channel with PET-MAD, 10 runs (284 atoms): 1,394 to 3,606 s each on 16 vCPUs (AMD EPYC).", "r²SCAN relaxation of the stack in our DFT code, 10 runs (380 atoms): 196 to 665 s each on 16 vCPUs (AMD EPYC, Intel Xeon)."]}